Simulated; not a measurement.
{"series": "Quadrupole couplings: perfect cells of amorphous InGaZnO₄ (cooled at 270 K/ps)", "what_changes": "the cell, or the atom", "about": "These values are gathered from the members' own records, and the series may have further members that aren't given here. A pair of members is compared in the methods that have both. The methods disagree on it if two put it in opposite orders, each by more than any stated margin, and it's otherwise too close to tell if one is within that margin. Signs are counted likewise. A percentage is null where the mean size is within the margin. Agreement between methods doesn't show that they're right.", "quantities": [{"quantity": "the mean size of ¹¹⁵In's C_Q over a cell's atoms, in MHz", "methods_and_checks": ["Plane-wave PAW DFT in VASP 6.6.1, with the potentials In_d, Ga_d_GW, Zn, O and H, at 450 eV, in a periodic amorphous cell of about 72 metal atoms, made self-consistent at the one k-point (¼, ¼, ¼). Each run begins with a rough one in PBEsol, which in a charged cell gives a BRMIX warning, as it starts from neutral atoms. Every run is a single point at a structure that r²SCAN relaxed in our DFT code, in a cell that a learned potential had quenched. r²SCAN and LAK are meta-GGAs, and HSE06 is a screened hybrid. A quadrupole coupling, as NMR sees it, is C_Q = eQV_zz/h, where V_zz is the largest principal value in size of the electric field gradient at the nucleus, with the atoms at rest and no spin. η is that tensor's asymmetry, from 0 to 1, and near 1 the sign of C_Q means little. Q is 2.85783 for ²H, −25.58 for ¹⁷O, 772 for ¹¹⁵In, 107 for ⁷¹Ga and 122 for ⁶⁷Zn, in mb (Pyykkö, Mol. Phys. 116, 1328, 2018), the last good to 8%. The cores are frozen, so their polarisation is left out. Semicore r²SCAN frees the s and p shells under the metals' d shells, with their _sv_GW potentials at 520 eV. In, Ga and Zn count as bonded to O within 2.65, 2.35 and 2.5 Å, and to H within 2.45, 2.2 and 2.25, and H to O within 1.3. Against PySCF's r²SCAN with all electrons in 11 small molecules, the gradients at In, Ga and Zn were on average 10 to 12% too small with the usual potentials, and 2 to 4% with semicore ones, which free the next s and p shells. With either they were about 4% too small at O, and 3% too large at H. In four cells of amorphous InGaZnO₄, semicore potentials raised In's by 10%, Ga's by 9% and Zn's by 4%. No value here is corrected for that. In five defects' cells with the usual potentials, a cutoff of 600 eV or four k-points moved an element's in r²SCAN by under 1% on average. No larger cell was tried, and no second code has repeated a film. Against seven measured couplings of Zn, Ga and O in crystalline oxides and hydroxides, r²SCAN's median miss was 20%, which misses our bar of 15%, LAK's 20% and HSE06's 18%. r²SCAN's were 20 to 26% too small at three Ga, 43% at the one Zn, and up to 17% too large at three O. With semicore potentials, which we tried afterwards, its median miss was 18%. We found none at In or H, or in a film."], "members": [{"member": "cell 1", "r²SCAN": 197.0, "LAK": 195.0, "HSE06": 208.0, "semicore r²SCAN": 216.0}, {"member": "cell 2", "r²SCAN": 223.0, "LAK": 220.0, "HSE06": 235.0, "semicore r²SCAN": 242.0}, {"member": "cell 3", "r²SCAN": 222.0, "LAK": 219.0, "HSE06": 234.0, "semicore r²SCAN": 242.0}, {"member": "cell 4", "r²SCAN": 200.0, "LAK": 198.0, "HSE06": 211.0, "semicore r²SCAN": 218.0}, {"member": "cell 5", "r²SCAN": 214.0, "LAK": 212.0, "HSE06": 227.0, "semicore r²SCAN": 237.0}, {"member": "cell 6", "r²SCAN": 227.0, "LAK": 224.0, "HSE06": 239.0, "semicore r²SCAN": 247.0}, {"member": "cell 7", "r²SCAN": 206.0, "LAK": 204.0, "HSE06": 217.0, "semicore r²SCAN": 225.0}, {"member": "cell 8", "r²SCAN": 200.0, "LAK": 198.0, "HSE06": 211.0, "semicore r²SCAN": 219.0}], "agreement": {"margin": 2.0, "all methods": {"on_each_member's_sign": {"agree": 8, "disagree": 0}, "on_each_pair's_order": {"agree": 25, "disagree": 0, "too_close_to_tell": 3}}, "LAK against r²SCAN": {"on_each_member's_sign": {"agree": 8, "disagree": 0}, "on_each_pair's_order": {"agree": 26, "disagree": 0, "too_close_to_tell": 2}, "mean_difference": -2.38, "mean_absolute_difference_as_percent_of_the_mean_size": 1.1, "mean_absolute_difference_in_changes_between_members_as_percent_of_their_mean_size": 3.8}, "HSE06 against r²SCAN": {"on_each_member's_sign": {"agree": 8, "disagree": 0}, "on_each_pair's_order": {"agree": 26, "disagree": 0, "too_close_to_tell": 2}, "mean_difference": 11.6, "mean_absolute_difference_as_percent_of_the_mean_size": 5.5, "mean_absolute_difference_in_changes_between_members_as_percent_of_their_mean_size": 5.8}, "semicore r²SCAN against r²SCAN": {"on_each_member's_sign": {"agree": 8, "disagree": 0}, "on_each_pair's_order": {"agree": 25, "disagree": 0, "too_close_to_tell": 3}, "mean_difference": 19.6, "mean_absolute_difference_as_percent_of_the_mean_size": 9.3, "mean_absolute_difference_in_changes_between_members_as_percent_of_their_mean_size": 10.8}}}, {"quantity": "the mean size of ⁷¹Ga's C_Q over a cell's atoms, in MHz", "methods_and_checks": ["Plane-wave PAW DFT in VASP 6.6.1, with the potentials In_d, Ga_d_GW, Zn, O and H, at 450 eV, in a periodic amorphous cell of about 72 metal atoms, made self-consistent at the one k-point (¼, ¼, ¼). Each run begins with a rough one in PBEsol, which in a charged cell gives a BRMIX warning, as it starts from neutral atoms. Every run is a single point at a structure that r²SCAN relaxed in our DFT code, in a cell that a learned potential had quenched. r²SCAN and LAK are meta-GGAs, and HSE06 is a screened hybrid. A quadrupole coupling, as NMR sees it, is C_Q = eQV_zz/h, where V_zz is the largest principal value in size of the electric field gradient at the nucleus, with the atoms at rest and no spin. η is that tensor's asymmetry, from 0 to 1, and near 1 the sign of C_Q means little. Q is 2.85783 for ²H, −25.58 for ¹⁷O, 772 for ¹¹⁵In, 107 for ⁷¹Ga and 122 for ⁶⁷Zn, in mb (Pyykkö, Mol. Phys. 116, 1328, 2018), the last good to 8%. The cores are frozen, so their polarisation is left out. Semicore r²SCAN frees the s and p shells under the metals' d shells, with their _sv_GW potentials at 520 eV. In, Ga and Zn count as bonded to O within 2.65, 2.35 and 2.5 Å, and to H within 2.45, 2.2 and 2.25, and H to O within 1.3. Against PySCF's r²SCAN with all electrons in 11 small molecules, the gradients at In, Ga and Zn were on average 10 to 12% too small with the usual potentials, and 2 to 4% with semicore ones, which free the next s and p shells. With either they were about 4% too small at O, and 3% too large at H. In four cells of amorphous InGaZnO₄, semicore potentials raised In's by 10%, Ga's by 9% and Zn's by 4%. No value here is corrected for that. In five defects' cells with the usual potentials, a cutoff of 600 eV or four k-points moved an element's in r²SCAN by under 1% on average. No larger cell was tried, and no second code has repeated a film. Against seven measured couplings of Zn, Ga and O in crystalline oxides and hydroxides, r²SCAN's median miss was 20%, which misses our bar of 15%, LAK's 20% and HSE06's 18%. r²SCAN's were 20 to 26% too small at three Ga, 43% at the one Zn, and up to 17% too large at three O. With semicore potentials, which we tried afterwards, its median miss was 18%. We found none at In or H, or in a film."], "members": [{"member": "cell 1", "r²SCAN": 16.6, "LAK": 16.6, "HSE06": 17.2, "semicore r²SCAN": 18.0}, {"member": "cell 2", "r²SCAN": 16.2, "LAK": 16.3, "HSE06": 16.9, "semicore r²SCAN": 17.8}, {"member": "cell 3", "r²SCAN": 16.4, "LAK": 16.4, "HSE06": 17.1, "semicore r²SCAN": 17.9}, {"member": "cell 4", "r²SCAN": 15.3, "LAK": 15.3, "HSE06": 15.8, "semicore r²SCAN": 16.6}, {"member": "cell 5", "r²SCAN": 19.1, "LAK": 19.2, "HSE06": 19.9, "semicore r²SCAN": 20.8}, {"member": "cell 6", "r²SCAN": 16.5, "LAK": 16.5, "HSE06": 17.2, "semicore r²SCAN": 17.9}, {"member": "cell 7", "r²SCAN": 17.2, "LAK": 17.2, "HSE06": 17.9, "semicore r²SCAN": 18.7}, {"member": "cell 8", "r²SCAN": 16.8, "LAK": 16.8, "HSE06": 17.4, "semicore r²SCAN": 18.3}], "agreement": {"margin": 0.2, "all methods": {"on_each_member's_sign": {"agree": 8, "disagree": 0}, "on_each_pair's_order": {"agree": 20, "disagree": 0, "too_close_to_tell": 8}}, "LAK against r²SCAN": {"on_each_member's_sign": {"agree": 8, "disagree": 0}, "on_each_pair's_order": {"agree": 22, "disagree": 0, "too_close_to_tell": 6}, "mean_difference": 0.025, "mean_absolute_difference_as_percent_of_the_mean_size": 0.1, "mean_absolute_difference_in_changes_between_members_as_percent_of_their_mean_size": 3.6}, "HSE06 against r²SCAN": {"on_each_member's_sign": {"agree": 8, "disagree": 0}, "on_each_pair's_order": {"agree": 22, "disagree": 0, "too_close_to_tell": 6}, "mean_difference": 0.662, "mean_absolute_difference_as_percent_of_the_mean_size": 4.0, "mean_absolute_difference_in_changes_between_members_as_percent_of_their_mean_size": 8.8}, "semicore r²SCAN against r²SCAN": {"on_each_member's_sign": {"agree": 8, "disagree": 0}, "on_each_pair's_order": {"agree": 21, "disagree": 0, "too_close_to_tell": 7}, "mean_difference": 1.49, "mean_absolute_difference_as_percent_of_the_mean_size": 8.9, "mean_absolute_difference_in_changes_between_members_as_percent_of_their_mean_size": 12.5}}}, {"quantity": "the mean size of ⁶⁷Zn's C_Q over a cell's atoms, in MHz", "methods_and_checks": ["Plane-wave PAW DFT in VASP 6.6.1, with the potentials In_d, Ga_d_GW, Zn, O and H, at 450 eV, in a periodic amorphous cell of about 72 metal atoms, made self-consistent at the one k-point (¼, ¼, ¼). Each run begins with a rough one in PBEsol, which in a charged cell gives a BRMIX warning, as it starts from neutral atoms. Every run is a single point at a structure that r²SCAN relaxed in our DFT code, in a cell that a learned potential had quenched. r²SCAN and LAK are meta-GGAs, and HSE06 is a screened hybrid. A quadrupole coupling, as NMR sees it, is C_Q = eQV_zz/h, where V_zz is the largest principal value in size of the electric field gradient at the nucleus, with the atoms at rest and no spin. η is that tensor's asymmetry, from 0 to 1, and near 1 the sign of C_Q means little. Q is 2.85783 for ²H, −25.58 for ¹⁷O, 772 for ¹¹⁵In, 107 for ⁷¹Ga and 122 for ⁶⁷Zn, in mb (Pyykkö, Mol. Phys. 116, 1328, 2018), the last good to 8%. The cores are frozen, so their polarisation is left out. Semicore r²SCAN frees the s and p shells under the metals' d shells, with their _sv_GW potentials at 520 eV. In, Ga and Zn count as bonded to O within 2.65, 2.35 and 2.5 Å, and to H within 2.45, 2.2 and 2.25, and H to O within 1.3. Against PySCF's r²SCAN with all electrons in 11 small molecules, the gradients at In, Ga and Zn were on average 10 to 12% too small with the usual potentials, and 2 to 4% with semicore ones, which free the next s and p shells. With either they were about 4% too small at O, and 3% too large at H. In four cells of amorphous InGaZnO₄, semicore potentials raised In's by 10%, Ga's by 9% and Zn's by 4%. No value here is corrected for that. In five defects' cells with the usual potentials, a cutoff of 600 eV or four k-points moved an element's in r²SCAN by under 1% on average. No larger cell was tried, and no second code has repeated a film. Against seven measured couplings of Zn, Ga and O in crystalline oxides and hydroxides, r²SCAN's median miss was 20%, which misses our bar of 15%, LAK's 20% and HSE06's 18%. r²SCAN's were 20 to 26% too small at three Ga, 43% at the one Zn, and up to 17% too large at three O. With semicore potentials, which we tried afterwards, its median miss was 18%. We found none at In or H, or in a film."], "members": [{"member": "cell 1", "r²SCAN": 24.0, "LAK": 24.4, "HSE06": 24.7, "semicore r²SCAN": 24.6}, {"member": "cell 2", "r²SCAN": 26.1, "LAK": 26.5, "HSE06": 26.9, "semicore r²SCAN": 27.1}, {"member": "cell 3", "r²SCAN": 22.9, "LAK": 23.3, "HSE06": 23.4, "semicore r²SCAN": 23.6}, {"member": "cell 4", "r²SCAN": 24.8, "LAK": 25.2, "HSE06": 25.3, "semicore r²SCAN": 25.7}, {"member": "cell 5", "r²SCAN": 22.4, "LAK": 22.8, "HSE06": 22.9, "semicore r²SCAN": 23.1}, {"member": "cell 6", "r²SCAN": 24.8, "LAK": 25.2, "HSE06": 25.4, "semicore r²SCAN": 25.7}, {"member": "cell 7", "r²SCAN": 19.1, "LAK": 19.5, "HSE06": 19.6, "semicore r²SCAN": 19.8}, {"member": "cell 8", "r²SCAN": 26.3, "LAK": 26.7, "HSE06": 26.9, "semicore r²SCAN": 27.4}], "agreement": {"margin": 0.2, "all methods": {"on_each_member's_sign": {"agree": 8, "disagree": 0}, "on_each_pair's_order": {"agree": 26, "disagree": 0, "too_close_to_tell": 2}}, "LAK against r²SCAN": {"on_each_member's_sign": {"agree": 8, "disagree": 0}, "on_each_pair's_order": {"agree": 26, "disagree": 0, "too_close_to_tell": 2}, "mean_difference": 0.4, "mean_absolute_difference_as_percent_of_the_mean_size": 1.7, "mean_absolute_difference_in_changes_between_members_as_percent_of_their_mean_size": 0.0}, "HSE06 against r²SCAN": {"on_each_member's_sign": {"agree": 8, "disagree": 0}, "on_each_pair's_order": {"agree": 26, "disagree": 0, "too_close_to_tell": 2}, "mean_difference": 0.587, "mean_absolute_difference_as_percent_of_the_mean_size": 2.5, "mean_absolute_difference_in_changes_between_members_as_percent_of_their_mean_size": 4.6}, "semicore r²SCAN against r²SCAN": {"on_each_member's_sign": {"agree": 8, "disagree": 0}, "on_each_pair's_order": {"agree": 26, "disagree": 0, "too_close_to_tell": 2}, "mean_difference": 0.825, "mean_absolute_difference_as_percent_of_the_mean_size": 3.5, "mean_absolute_difference_in_changes_between_members_as_percent_of_their_mean_size": 7.7}}}, {"quantity": "the mean size of ¹⁷O's C_Q over a cell's atoms, in MHz", "methods_and_checks": ["Plane-wave PAW DFT in VASP 6.6.1, with the potentials In_d, Ga_d_GW, Zn, O and H, at 450 eV, in a periodic amorphous cell of about 72 metal atoms, made self-consistent at the one k-point (¼, ¼, ¼). Each run begins with a rough one in PBEsol, which in a charged cell gives a BRMIX warning, as it starts from neutral atoms. Every run is a single point at a structure that r²SCAN relaxed in our DFT code, in a cell that a learned potential had quenched. r²SCAN and LAK are meta-GGAs, and HSE06 is a screened hybrid. A quadrupole coupling, as NMR sees it, is C_Q = eQV_zz/h, where V_zz is the largest principal value in size of the electric field gradient at the nucleus, with the atoms at rest and no spin. η is that tensor's asymmetry, from 0 to 1, and near 1 the sign of C_Q means little. Q is 2.85783 for ²H, −25.58 for ¹⁷O, 772 for ¹¹⁵In, 107 for ⁷¹Ga and 122 for ⁶⁷Zn, in mb (Pyykkö, Mol. Phys. 116, 1328, 2018), the last good to 8%. The cores are frozen, so their polarisation is left out. Semicore r²SCAN frees the s and p shells under the metals' d shells, with their _sv_GW potentials at 520 eV. In, Ga and Zn count as bonded to O within 2.65, 2.35 and 2.5 Å, and to H within 2.45, 2.2 and 2.25, and H to O within 1.3. Against PySCF's r²SCAN with all electrons in 11 small molecules, the gradients at In, Ga and Zn were on average 10 to 12% too small with the usual potentials, and 2 to 4% with semicore ones, which free the next s and p shells. With either they were about 4% too small at O, and 3% too large at H. In four cells of amorphous InGaZnO₄, semicore potentials raised In's by 10%, Ga's by 9% and Zn's by 4%. No value here is corrected for that. In five defects' cells with the usual potentials, a cutoff of 600 eV or four k-points moved an element's in r²SCAN by under 1% on average. No larger cell was tried, and no second code has repeated a film. Against seven measured couplings of Zn, Ga and O in crystalline oxides and hydroxides, r²SCAN's median miss was 20%, which misses our bar of 15%, LAK's 20% and HSE06's 18%. r²SCAN's were 20 to 26% too small at three Ga, 43% at the one Zn, and up to 17% too large at three O. With semicore potentials, which we tried afterwards, its median miss was 18%. We found none at In or H, or in a film."], "members": [{"member": "cell 1", "r²SCAN": 3.76, "LAK": 3.52, "HSE06": 3.92, "semicore r²SCAN": 3.76}, {"member": "cell 2", "r²SCAN": 4.04, "LAK": 3.76, "HSE06": 4.21, "semicore r²SCAN": 4.04}, {"member": "cell 3", "r²SCAN": 3.82, "LAK": 3.56, "HSE06": 3.98, "semicore r²SCAN": 3.82}, {"member": "cell 4", "r²SCAN": 3.5, "LAK": 3.28, "HSE06": 3.64, "semicore r²SCAN": 3.5}, {"member": "cell 5", "r²SCAN": 3.56, "LAK": 3.34, "HSE06": 3.71, "semicore r²SCAN": 3.56}, {"member": "cell 6", "r²SCAN": 3.8, "LAK": 3.56, "HSE06": 3.95, "semicore r²SCAN": 3.8}, {"member": "cell 7", "r²SCAN": 3.76, "LAK": 3.52, "HSE06": 3.92, "semicore r²SCAN": 3.76}, {"member": "cell 8", "r²SCAN": 3.78, "LAK": 3.55, "HSE06": 3.94, "semicore r²SCAN": 3.78}], "agreement": {"margin": 0.02, "all methods": {"on_each_member's_sign": {"agree": 8, "disagree": 0}, "on_each_pair's_order": {"agree": 22, "disagree": 0, "too_close_to_tell": 6}}, "LAK against r²SCAN": {"on_each_member's_sign": {"agree": 8, "disagree": 0}, "on_each_pair's_order": {"agree": 22, "disagree": 0, "too_close_to_tell": 6}, "mean_difference": -0.241, "mean_absolute_difference_as_percent_of_the_mean_size": 6.4, "mean_absolute_difference_in_changes_between_members_as_percent_of_their_mean_size": 12.5}, "HSE06 against r²SCAN": {"on_each_member's_sign": {"agree": 8, "disagree": 0}, "on_each_pair's_order": {"agree": 23, "disagree": 0, "too_close_to_tell": 5}, "mean_difference": 0.156, "mean_absolute_difference_as_percent_of_the_mean_size": 4.2, "mean_absolute_difference_in_changes_between_members_as_percent_of_their_mean_size": 5.6}, "semicore r²SCAN against r²SCAN": {"on_each_member's_sign": {"agree": 8, "disagree": 0}, "on_each_pair's_order": {"agree": 23, "disagree": 0, "too_close_to_tell": 5}, "mean_difference": 0.0, "mean_absolute_difference_as_percent_of_the_mean_size": 0.0, "mean_absolute_difference_in_changes_between_members_as_percent_of_their_mean_size": 0.0}}}]}